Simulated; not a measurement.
{"formula": "Y2O3", "space_group": "Ia-3", "property": "an insulator's quasiparticle gap, as photoemission measures it", "method": {"name": "a repeat of G₀W₀, starting from the crystal as relaxed in r²SCAN", "program": "VASP 6.6.1", "settings": {"start": "r²SCAN"}, "as_run": ["G₀W₀ was repeated only on a coarser k-mesh and with the smaller bases, with no estimate of the repeat's own error. The corrections for finer meshes and for the largest basis are our DFT code's in both results, and are unchecked."], "by_quantity": ["band gap, least direct gap: G₀W₀ from r²SCAN"], "the_first_calculation_in_general": "One step of many-body perturbation theory corrects a starting functional's band edges for screened exchange and correlation. Excitons, phonons and spin–orbit coupling, which usually lower absorption edges, are left out. Started from r²SCAN it averaged 0.1 eV above 24 simple solids' measured gaps, and started from HSE06 0.3, scattering by 0.2. From r²SCAN, shallow filled d levels left gaps too narrow, by 1.4 eV in CuCl and 0.5 in ZnO, probably partly because our basis is incomplete. Our DFT code calculates the quasiparticle levels. Our own scripts extrapolate them in plane waves and k-points, interpolate the corrections onto the crystal's denser bands, and for heavy atoms may estimate spin–orbit coupling from its effect in r²SCAN."}, "notes": ["VASP repeated G₀W₀ from r²SCAN on the ground state's structure, with its own PAW files, on 1 k-point. A band edge lies off that mesh, so the two codes are taken to differ there as they do on it. VASP also repeated the runs that extrapolate the basis, up to a cutoff of 165 eV in the screening, on a coarse mesh. The corrections for finer meshes and higher cutoffs are our DFT code's."], "caution": "Some of these results are doubtful; see the notes after them.", "values": {"band_gap_by_G₀W₀_from_r²SCAN_in_eV": 6.23, "least_direct_gap_by_G₀W₀_from_r²SCAN_in_eV": 6.24, "excess_of_the_least_direct_gap_over_the_band_gap_by_G₀W₀_from_r²SCAN_in_eV": 0.01}, "structure": {"cell": {"a": 10.61}, "sites": [["Y", "8a", 0, 0, 0], ["Y", "24d", 0.2825, 0, 0.25], ["O", "48e", 0.0983, 0.1408, 0.6299]], "relaxed_in": "r²SCAN", "starting_structure": "a measured one from the Crystallography Open Database"}, "notes_on_the_results": {"notes": ["Band gap by G₀W₀: 6.23 eV with VASP's runs in place of those of our DFT code, against 6.21 from our DFT code alone. The least direct gap is 6.24 eV, against 6.23.", "G₀W₀ was repeated only on a coarser k-mesh and with the smaller bases, with no estimate of the repeat's own error. The corrections for finer meshes and for the largest basis are our DFT code's in both results, and are unchecked."]}, "run_times": {"this_calculation": ["VASP, G₀W₀@r²SCAN quasiparticle energies with their ground state, 3 runs (40 atoms, 1 k-point): from 18 min (1,620 bands, 105 eV screening cutoff) to 50 min (3,060 bands, 165 eV screening cutoff) on 60 vCPUs, summing to 88 min."]}}